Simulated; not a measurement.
{"formula": "FeSb", "space_group": "P6_3/mmc", "property": "Mössbauer parameters", "of": {"nucleus": "121Sb"}, "method": {"name": "r²SCAN", "program": "dft", "known_error": "In our tests its isomer shifts missed 16 measured ones by 0.5 mm/s on average, and its quadrupole couplings missed 83 measured ones of various elements, three of them Sb's, by 10% in the median."}, "notes": ["The parameters are for atoms at rest. Velocities are for the γ ray of 37.13 keV. The coupling is eQVzz, for the ground level's tabulated quadrupole moment Q of −543 mb (Stone, IAEA, INDC(NDS)-0833, 2021).", "The hyperfine field rests on the calculated magnetic order, leaves out its orbital and dipolar parts, and isn't given as a value. At Sb in Pd₂MnSb it was 15% too large (Phys. Rev. C 13, OSTI 7362589).", "The isomer shift is against InSb, from the density at the nucleus by a straight line that is fitted to the measured shifts of 16 sites. In our tests that line put InSb itself at +0.47 mm/s, and not at zero. How well it ranks similar crystals hasn't been tested.", "Spin–orbit coupling is left out, which can move the gradients at and beside Sb. In our tests it moved some heavy elements' by next to nothing, and Bi's in Bi₂Se₃ by over half.", "The gradients are those of the magnetic state, whose order, uneven filling of the orbitals or slight distortion can give a site a gradient or an asymmetry that the structure's symmetry forbids.", "The remaining notes are on the crystal's structure and ground state.", "r²SCAN puts the magnetic metals Cr, Fe and Co too low in energy beside many of their compounds, so one that has been made can seem unstable, most of all where that element is among its competing phases.", "r²SCAN can give a metal moments that are too large, or that the real one lacks, and can choose the wrong order."], "caution": "The crystal's structure or ground state is in some doubt; see the notes after the results.", "structure": {"cell": {"a": 4.087, "c": 5.107}, "sites": [["Fe", "2a", 0, 0, 0], ["Sb", "2c", "1/3", "2/3", 0.25]], "relaxed_in": "r²SCAN", "starting_structure": "a calculated one from the Materials Project"}, "values": {"sites": {"Sb": {"isomer_shift_mm_per_s": 0.68, "quadrupole_coupling_mm_per_s": -4.5, "Vzz_1e21_V_per_m2": 10.3, "asymmetry": 0.54, "Vzz_axis": "along c", "contact_hyperfine_field_T": null}}}, "ground_state": {"method": "r²SCAN", "program": "dft", "energy_above_hull_meV_per_atom": 90, "magnetic_order": "antiferromagnetic"}, "notes_on_the_results": {"notes": ["At Sb the calculation gives a contact hyperfine field of size 15.4 T.", "By Löwdin's projections, Sb's valence shell holds 1.70 s and 3.62 p electrons, of which the p orbital along the axis of Vzz holds 1.14 electrons, and the two across it 1.24 each on average. These counts move charge from anions to cations, so they compare only between sites with like neighbours, and to about 0.03 electron. In our tests an imbalance of under 0.2 electron followed the gradient poorly. In a few test crystals an s electron was worth about −19 mm/s of shift, and a p electron +1.", "The remaining notes are on the crystal's structure and ground state.", "In its magnetic order, a distortion strains the crystal by up to 1.1% and shifts atoms by up to 0.04 Å, which is averaged out in the structure that is given."]}, "run_times": {"this_property": ["r²SCAN single point with electric field gradients, 2 runs (16 atoms, spin-polarised): 29 s (280 k-points) and 60 s (648 k-points) on 16 vCPUs (AMD EPYC).", "r²SCAN single point (16 atoms, 832 k-points, spin-polarised): 95 s on 16 vCPUs (AMD EPYC).", "Together these used 49 vCPU-minutes."]}}